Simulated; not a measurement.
{"defect": "a vacancy of O", "passivant": "Cl", "place": "0.1 Å into the amorphous SiO₂ from interface 1, the upper (001) face of Si under SiO₂", "stack": "HfO₂/SiO₂ on Si(001)", "series": ["the passivants of one O vacancy (at O99, a vacancy of O) in a stack of HfO₂/SiO₂ on Si(001), by the passivant"], "model": "The clean cell has 289 atoms and is 10.9 × 10.9 Å in the plane. It repeats 16 Å of Si, 6 Å of amorphous SiO₂, 10 Å of amorphous HfO₂ and 6 Å of amorphous SiO₂, with no vacuum. The cell is a periodic stack of 16 Å of Si(001), at its own r²SCAN lattice in the plane, and 10 Å of amorphous HfO₂, of about 9.5 g/cm³, with 6 Å of amorphous SiO₂ between them on each side. The channel's two faces have 24 Si–O and 4 Si–H bonds, and 2 Si–Si between their own atoms. The film has just enough oxygen to close every shell. The learned potentials NEP89 and PET-MAD melted the film and cooled it over about 160 ps, with restraints that kept the faces' chosen bonds, the layers and a small dipole, and kept it from crystallising. It was chosen from several such quenches for a clean gap and a weak field in the channel, in r²SCAN. r²SCAN made and undid 24 defects in it, to let it settle, and relaxed its atoms and its period. A real interface has many local structures, and this is only one model.", "method": "Plane-wave PAW DFT in our DFT code, with waves that fade out about a cutoff of 510 eV and end at 561, the one k-point (¼, ¼, ¼) and 0.01 eV of Gaussian smearing. The meta-GGA r²SCAN and the screened hybrid HSE06 each relaxed all the atoms, at a fixed lattice. The learned potential PET-MAD, which knows no charge, relaxed 48 starts of the bare defect and 50 with the passivant, and proposed their forms. Rough neutral single points, and then the relaxed states' orbitals, suggested which charges could be stable with the Fermi level between about -1.6 and 2.7 eV on HSE06's scale below. No charge past ±4 was tried, nor past ±2 in a cell that differs from the clean one only by an O atom or an added H. r²SCAN relaxed the likeliest forms, and any that were built by rule, with the charge +2, 0, −1 or −2 when bare and +1, 0 or −1 with the passivant. In each charge that the bare defect or the passivated one held, it also relaxed any new form among the lowest two that another learned potential found from those forms and 32 or more distortions. For the bare and the passivated defect that search had two rounds, whose starts and forms are counted together, repeats included. The second had more and other distortions, and handed up to twice as many forms to r²SCAN. HSE06 relaxed the lowest of them, and further starts. Each charge's lowest state was then solved again with a free spin and a search for lower electronic states. A charge counts only if it stays at the defect, and its periodic images are removed by this study's own solution of Komsa and Pasquarello's model for layered dielectrics. The single points are only of the charges that HSE06 holds. So small a cell can't show a shallow level. A layer's band edges are calculated apart, in the same functional on a k-mesh, and lined up by the potential at its inner atoms. They are the bulk material's, and lack a thin layer's confinement, though a monolayer's are those of the lone sheet. A crystal's have r²SCAN's shift from spin–orbit coupling, which nothing else has, and a glass's lie in the tails of its bands. No energy has vibrations or temperature.", "known_errors": "Against 10 measured activation energies of H₂'s reaction with dangling bonds and of the H's loss, with zero-point terms, HSE06 was 0.35 eV off on average (16% of their size). That missed our marks, but beat predicting no change between like cases. The others' mean misses were: HISS 0.36 eV (17%), r²SCAN 0.39 eV (18%). At the Si and Ge of a channel, its barriers counted from H₂ in the gas were on average 0.33 eV too low (21%), and its energies to free an H atom 0.48 eV too high (18%). Some of the measured barriers count from H₂ dissolved in the oxide, which could move that first error by 0.1 eV (6%) either way. Those are all in Si, SiGe, SiC or SiO₂, and no other material's, passivant's or step's energy was checked. r²SCAN's anharmonic X–H stretches were on average 2.6% from 12 measured ones, some of them on free surfaces. That failed our check, as it did no better between like cases than predicting no change. Against 10 measured levels of dangling bonds at Si and SiC under SiO₂, HSE06 was 0.58 eV off on average (28% of the gap). That failed our check, as it did no better between like cases than predicting no change. On Si its +1/0 levels were on average 0.31 eV too low (28%), and its 0/−1 levels 0.13 eV too high (12%). On SiC those of a C adatom over a second-layer C, which may not be the measured centre, were 2.01 eV too high (62%). Against 46 measured levels of main-group defects in bulk crystals, placed in the middle of such stacks' channels, HSE06 gave a value for 43, and was 0.13 eV off on average (7% of the gap). That missed our marks, but beat predicting no change between like cases. Against 24 measured levels of transition metals placed likewise, HSE06 was 0.18 eV off on average (13% of the gap). That passed our check. Against 9 measured levels in insulators, which are less surely assigned, HSE06 gave a value for 7, and was 0.54 eV off on average (8% of the insulator's calculated gap), mostly too low. That missed our marks, but beat predicting no change between like cases. Against 36 measured valence offsets at insulators, HSE06 was 0.73 eV off on average (36% of their size), mostly too low. That missed our marks, but beat predicting no change between like cases. HSE06's isotropic hyperfine couplings were a median of 22% from 9 measured ones. That missed our marks, but beat predicting no change between like cases. This stack's HSE06 barrier for holes from Si into amorphous SiO₂, as a mean over its interfaces, is 0.61 eV (14%) under the median of 4 laboratories' measurements. This stack's HSE06 barrier for holes from amorphous HfO₂ into amorphous SiO₂, as a mean over its interfaces, is 0.54 eV (53%) under the median of 2 laboratories' measurements. This stack's HSE06 barrier for electrons from the valence edge of Si into amorphous SiO₂, as a mean over its interfaces, is 0.63 eV (15%) under the median of 2 laboratories' measurements. A 4×4 k-mesh moved r²SCAN's formation energies of seven defects by up to 0.03 eV (about 1%) in a stack on Si that is 12 Å wide, and a Si vacancy's by 0.18 eV (about 5%) in one of 11 Å. The search for forms had one round unless the method says two, and it can miss a lower one, above all in a glass. After one round, a harder search put some charge over 0.1 eV lower in r²SCAN in 18 of 70 random defects, by 0.55 eV on average (19% of those formation energies) and up to 1.3. After two, a third round did so in 8 of 50 others, by 0.47 eV on average (23% of those formation energies) and up to 1.0. A state with fewer than two unpaired electrons had our DFT code's light search for lower electronic states, and its standard one lowered none of 180 such states. In 139 defects, VASP's r²SCAN levels on the same structures differed by 0.02 eV on average (0.8% of the first layer's HSE06 gap). In 73 cases drawn at random, a wider search from another seed found a passivated form over 0.1 eV lower in r²SCAN for 21, by up to 3.44 eV (74% of its binding energy). In 69 cases, VASP's r²SCAN binding energy on the same structures differed by 0.03 eV on average (0.5%).", "notes": ["In HSE06's charge 0 the passivant has left the defect's own atoms, and bonds to Si92.", "In HSE06's charge −1 the passivant has left the defect's own atoms, and bonds to Hf140.", "At a level outside the gap of Si, one of the two charges would in time give its carrier to those bands. It stays at the defect here, since this thin cell's gap is wider or its own atoms hold it.", "Bare: In r²SCAN the search found a lower electronic state for charge −2, whose energy is given without a relaxation of its own.", "Bare: The defect may have further levels in its own layer's wider gap, since a charge whose orbital lies in the bands of Si can't be kept on it here.", "With the passivant: In HSE06's charge 0 the defect's rebonding has left Si83 short of a bond, about 5 Å away and 2.0 Å into the Si from interface 1, the upper (001) face of Si under SiO₂. In charge 0 an unpaired electron is centred there. A carrier on such an atom counts as staying at the defect, but the place given and the model of the images don't follow it there. ", "With the passivant: The defect may have further levels in its own layer's wider gap, since a charge whose orbital lies in the bands of Si can't be kept on it here.", "With the passivant: In charge −1 it lies 1.7 Å into the amorphous SiO₂ from interface 1, the upper (001) face of Si under SiO₂."], "conventions": "Edges, levels and orbitals count from each functional's own valence edge of Si, where that layer comes nearest to the bare defect. A built-in field makes that edge vary with depth, which moves any energy that changes the charge. A binding energy is what it takes to remove the passivant, and a reaction energy is negative where passivation gives energy off. An energy at an edge or at mid-gap has the Fermi level there in Si, and each defect in its lowest held charge. Atoms keep their numbers in the clean stack, added ones follow those, and z runs across the layers. Each near atom is at its periodic image nearest the defect, so a bond may cross the cell's edge. An IAO charge is an atom's charge in our DFT code's intrinsic atomic orbitals.", "band_edges_eV": {"HSE06": {"Si": {"valence": 0.0, "conduction": 1.13}, "amorphous SiO₂": {"valence": -3.95, "conduction": 3.52}, "amorphous HfO₂": {"valence": -3.2, "conduction": 2.36}}, "HISS": {"Si": {"valence": 0.0, "conduction": 1.41}, "amorphous SiO₂": {"valence": -4.44, "conduction": 4.1}, "amorphous HfO₂": {"valence": -3.63, "conduction": 2.73}}, "TASK": {"Si": {"valence": 0.0, "conduction": 1.0}, "amorphous SiO₂": {"valence": -3.72, "conduction": 4.77}, "amorphous HfO₂": {"valence": -2.93, "conduction": 2.39}}, "r²SCAN": {"Si": {"valence": 0.0, "conduction": 0.76}, "amorphous SiO₂": {"valence": -3.35, "conduction": 3.01}, "amorphous HfO₂": {"valence": -2.68, "conduction": 1.77}}, "G₀W₀ from HSE06, in the bulk crystal, on HSE06's scale, with no like correction to the defect's levels": {"known_error": "G₀W₀'s edges aren't shown to be better than the hybrids'. It has no vertex terms or vibrations, its gap of Si is 1.41 eV, or 26% over the 1.12 measured at room temperature, and a start from r²SCAN made seven crystals' gaps 6 to 15% narrower.", "Si": {"valence": -0.55, "conduction": 0.86}}}, "binding_energy_eV": {"against a free Cl atom": {"with both in charge 0": {"HSE06": 1.81, "HISS": 1.77, "r²SCAN": 2.12}, "with both in charge −1": {"HSE06": 6.43, "HISS": 6.66}, "at the valence edge": {"HSE06": 3.3, "HISS": 3.17, "r²SCAN": 3.83}, "at mid-gap": {"HSE06": 3.87, "HISS": 3.88, "r²SCAN": 4.21}, "at the conduction edge": {"HSE06": 4.43, "HISS": 4.58, "r²SCAN": 4.59}}}, "reaction_energy_at_mid-gap_eV": {"exchanging atoms with Cl₂ molecules": {"HSE06": -2.56, "HISS": -2.67, "r²SCAN": -2.92}, "from HCl, giving off 1/2 H₂": {"HSE06": -1.58, "HISS": -1.65, "r²SCAN": -1.95}}, "effect on the gap of Si": {"bare, it is neutral across the gap; with the passivant, it has the charge −1 across the gap, as a fixed charge or an ionised acceptor": ["HSE06", "HISS", "TASK", "r²SCAN"]}, "lowest_held_charges_as_the_Fermi_level_rises_through_that_gap": {"bare": {"HSE06": ["0"], "HISS": ["0"], "TASK": ["0"], "r²SCAN": ["0"]}, "passivated": {"HSE06": ["−1"], "HISS": ["−1"], "TASK": ["−1"], "r²SCAN": ["−1"]}}, "charge_transition_levels_eV": {"bare": {"0/−1, which are never the lowest together in HSE06": {"HSE06": 3.13, "HISS": 3.49, "TASK": 3.34}, "0/−2": {"HSE06": 2.32, "HISS": 2.69, "TASK": 2.38, "r²SCAN": 1.96}, "−1/−2, which are never the lowest together in HSE06": {"HSE06": 1.5, "HISS": 1.89, "TASK": 1.41}}, "passivated": {"+1/0, which are never the lowest together in HSE06": {"HSE06": 0.34, "HISS": 0.59, "TASK": -0.46, "r²SCAN": -0.01}, "+1/−1": {"HSE06": -0.58, "HISS": -0.41, "TASK": -1.22, "r²SCAN": -0.86}, "0/−1, which are never the lowest together in HSE06": {"HSE06": -1.49, "HISS": -1.4, "TASK": -1.98, "r²SCAN": -1.71}}}, "agreement_of_the_functionals": {"spread_of_the_binding_energy_at_mid-gap": "0.34 eV, or 9% of HSE06's binding energy", "all_give_the_reaction_with_the_elements_one_sign": true}, "bare_at_mid-gap_in_HSE06": [{"charge": "0", "net_spin_moment_mu_B": 0, "atoms": [{"atom": "Si96", "bonds_angstrom": {"O107": 1.678, "Si88": 2.386, "Si87": 2.438, "Si95": 2.489}, "bond_angles_degrees": [97.6, 102.7, 105.7, 110.9, 114.8, 123.1], "iao_charge": 0.56, "iao_charge_in_the_clean_stack": 1.08}, {"atom": "Si95", "bonds_angstrom": {"O106": 1.649, "Si84": 2.371, "Si85": 2.403, "Si96": 2.489}, "bond_angles_degrees": [103.1, 103.6, 108.7, 110.1, 112.8, 118.6], "iao_charge": 0.56, "iao_charge_in_the_clean_stack": 1.08}], "distances_across_the_defect_angstrom": {"Si96–Si95": 2.49}, "new_bonds_angstrom": {"Si95–Si96": 2.49}, "largest_move_of_a_host_atom_angstrom": {"within 5 Å": 0.42, "beyond": 0.12}, "included_correction_for_periodic_images_eV": 0.0}], "passivated_in_HSE06": [{"charge": "+1", "net_spin_moment_mu_B": 0, "atoms": [{"atom": "Cl290", "bonds_angstrom": {"Si96": 2.181, "Si95": 2.209}, "bond_angles_degrees": [125.0], "iao_charge": -0.11}, {"atom": "Si96", "bonds_angstrom": {"O107": 1.635, "Cl290": 2.181, "Si88": 2.359, "Si87": 2.435}, "bond_angles_degrees": [87.8, 97.0, 107.6, 110.1, 116.1, 131.2], "iao_charge": 0.82, "iao_charge_in_the_clean_stack": 1.08}, {"atom": "Si95", "bonds_angstrom": {"O106": 1.615, "Cl290": 2.209, "Si84": 2.318, "Si85": 2.382}, "bond_angles_degrees": [86.2, 104.6, 105.6, 110.2, 116.2, 126.6], "iao_charge": 0.83, "iao_charge_in_the_clean_stack": 1.08}], "distances_across_the_defect_angstrom": {"Si96–Si95": 3.89}, "new_bonds_angstrom": {"Si95–Cl290": 2.21, "Si96–Cl290": 2.18}, "largest_move_of_a_host_atom_angstrom": {"within 5 Å": 0.37, "beyond": 0.12}, "included_correction_for_periodic_images_eV": -0.04}, {"charge": "0", "net_spin_moment_mu_B": 1, "atoms": [{"atom": "Cl290", "bonds_angstrom": {"Si92": 2.13}, "iao_charge": -0.34}, {"atom": "Si96", "bonds_angstrom": {"O107": 1.672, "Si88": 2.393, "Si87": 2.448, "Si95": 2.486}, "bond_angles_degrees": [99.6, 101.8, 104.6, 110.6, 115.1, 123.0], "iao_charge": 0.56, "iao_charge_in_the_clean_stack": 1.08}, {"atom": "Si95", "bonds_angstrom": {"O106": 1.636, "Si84": 2.386, "Si85": 2.389, "Si96": 2.486}, "bond_angles_degrees": [104.0, 105.3, 107.4, 111.1, 112.8, 116.2], "iao_charge": 0.57, "iao_charge_in_the_clean_stack": 1.08}, {"atom": "Si83", "bonds_angstrom": {"Si74": 2.315, "Si89": 2.329, "Si75": 2.332}, "bond_angles_degrees": [103.9, 113.7, 116.1], "iao_charge": -0.14, "iao_charge_in_the_clean_stack": -0.18}, {"atom": "Si92", "bonds_angstrom": {"O103": 1.646, "Cl290": 2.13, "Si93": 2.414, "Si84": 2.471}, "bond_angles_degrees": [91.1, 98.7, 103.3, 105.9, 123.1, 127.0], "iao_charge": 0.79, "iao_charge_in_the_clean_stack": 0.58}], "distances_across_the_defect_angstrom": {"Si96–Si95": 2.49}, "new_bonds_angstrom": {"Si92–Cl290": 2.13, "Si95–Si96": 2.49}, "broken_bonds_angstrom": {"Si83–Si92": 3.12}, "largest_move_of_a_host_atom_angstrom": {"within 5 Å": 0.76, "beyond": 0.23}, "hirshfeld_spins": {"Si83": 0.43, "Si92": 0.08}, "hyperfine_couplings_MHz": [{"atom": "Si83", "isotope": "Si-29", "isotropic": -176.8, "principal_values": [-297.1, -116.9, -116.3]}, {"atom": "Si92", "isotope": "Si-29", "isotropic": -30.8, "principal_values": [-38.8, -27.5, -26.0]}, {"atom": "Si65", "isotope": "Si-29", "isotropic": -20.3, "principal_values": [-31.1, -15.2, -14.6]}, {"atom": "Si95", "isotope": "Si-29", "isotropic": -16.9, "principal_values": [-27.4, -11.9, -11.5]}], "localised_orbitals": [{"eV": 0.97, "spin": "down", "filling": 0.0, "share_on_the_near_atoms": 0.71, "largest_shares": {"Si83": 0.35, "Si92": 0.07}}], "included_correction_for_periodic_images_eV": 0.0}, {"charge": "−1", "net_spin_moment_mu_B": 0, "atoms": [{"atom": "Cl290", "bonds_angstrom": {"Hf140": 2.374}, "iao_charge": -0.38}, {"atom": "Si96", "bonds_angstrom": {"O107": 1.665, "Si88": 2.387, "Si87": 2.437, "Si95": 2.486}, "bond_angles_degrees": [97.6, 102.8, 105.7, 110.6, 115.2, 122.9], "iao_charge": 0.57, "iao_charge_in_the_clean_stack": 1.08}, {"atom": "Si95", "bonds_angstrom": {"O106": 1.639, "Si84": 2.375, "Si85": 2.41, "Si96": 2.486}, "bond_angles_degrees": [103.1, 103.3, 108.9, 110.0, 112.6, 118.8], "iao_charge": 0.57, "iao_charge_in_the_clean_stack": 1.08}], "distances_across_the_defect_angstrom": {"Si96–Si95": 2.49}, "new_bonds_angstrom": {"Si95–Si96": 2.49, "Hf140–Cl290": 2.37}, "largest_move_of_a_host_atom_angstrom": {"within 5 Å": 0.46, "beyond": 0.18}, "localised_orbitals": [{"eV": -2.85, "spin": "both", "filling": 1.0, "share_on_the_near_atoms": 0.43, "largest_shares": {"Cl290": 0.32}}, {"eV": -2.84, "spin": "both", "filling": 1.0, "share_on_the_near_atoms": 0.4, "largest_shares": {"Cl290": 0.29}}, {"eV": -2.68, "spin": "both", "filling": 1.0, "share_on_the_near_atoms": 0.69, "largest_shares": {"Cl290": 0.54, "O201": 0.11}}], "included_correction_for_periodic_images_eV": -0.08, "near_atoms_angstrom": {"O106": [-0.53, -1.8, 0.12], "Si95": [0.14, -1.5, -1.35], "Si96": [2.02, 0.12, -1.24], "O107": [2.67, 0.35, 0.28], "Cl290": [-1.23, 0.66, 2.37], "Si84": [-1.67, -0.57, -2.58], "Si160": [-0.51, -2.81, 1.38], "Si87": [0.98, 1.92, -2.52], "Si92": [-2.73, 1.28, -1.44], "Si93": [-0.9, 2.89, -1.43], "H104": [-0.6, 3.34, -0.05], "O169": [0.2, -2.16, 2.65], "O103": [-3.6, 1.2, -0.02], "Si175": [3.7, -0.03, 1.49], "Si79": [-0.33, 0.68, -4.07], "Si85": [1.07, -3.34, -2.61], "O201": [0.76, 2.72, 3.39], "Hf140": [-0.14, 1.27, 4.39], "Si88": [3.67, -0.71, -2.74], "Si80": [2.36, -2.07, -4.14]}}], "higher_forms_with_the_passivant": {"charge +1": {"HSE06": [{"eV_higher": 0.2, "net_spin_moment_mu_B": 0, "new_bonds_angstrom": {"Si92–Cl290": 2.08, "Si95–Si96": 2.49}, "broken_bonds_angstrom": {"Si83–Si92": 3.45}}], "r²SCAN": [{"eV_higher": 0.1, "net_spin_moment_mu_B": 0, "new_bonds_angstrom": {"Si95–Si96": 2.44, "Si96–Cl290": 2.1}, "broken_bonds_angstrom": {"Si88–Si96": 3.57}}]}, "charge 0": {"r²SCAN": [{"eV_higher": 0.09, "net_spin_moment_mu_B": 1, "new_bonds_angstrom": {"Si95–Si96": 2.44, "Si96–Cl290": 2.13}, "broken_bonds_angstrom": {"Si88–Si96": 3.33}}, {"eV_higher": 0.23, "net_spin_moment_mu_B": 1, "new_bonds_angstrom": {"Si95–Si96": 2.43, "Si95–Cl290": 2.15}, "broken_bonds_angstrom": {"Si85–Si95": 3.37}}, {"eV_higher": 0.46, "net_spin_moment_mu_B": 1, "new_bonds_angstrom": {"Si95–Si96": 2.51, "Si96–Cl290": 2.13}, "broken_bonds_angstrom": {"Si87–Si96": 3.12}}, {"eV_higher": 0.63, "net_spin_moment_mu_B": 1, "new_bonds_angstrom": {"Si95–Cl290": 2.09}}, {"eV_higher": 0.73, "net_spin_moment_mu_B": 1, "new_bonds_angstrom": {"Si96–Cl290": 2.06}}]}, "charge −1": {"r²SCAN": [{"eV_higher": 2.97, "net_spin_moment_mu_B": 0, "new_bonds_angstrom": {"Si95–Cl290": 2.06}}, {"eV_higher": 3.28, "net_spin_moment_mu_B": 0, "new_bonds_angstrom": {"Si96–Cl290": 2.05}}]}}, "run_times": ["r²SCAN relaxation in our DFT code, 13 runs (288 to 289 atoms): 105 to 1,275 s each on 16 vCPUs (AMD EPYC, Intel Xeon).", "search of the defect's forms with the learned potential PET-MAD, 4 runs (288 to 289 atoms): 240 to 520 s each on 16 vCPUs (AMD EPYC).", "r²SCAN single point with a search for lower states in our DFT code, 3 runs (288 to 289 atoms): 184 to 1,424 s each on 32 vCPUs (AMD EPYC).", "r²SCAN rough single points on the proposed forms in our DFT code, 5 runs (288 to 289 atoms): 85 to 269 s each on 16 vCPUs (AMD EPYC, AMD EPYC 9755, Intel Xeon, Intel Xeon 6975P-C).", "relaxations with a learned potential, and not DFT, 10 runs (288 to 289 atoms): 5 to 17 s each on one shared H100.", "HSE06 relaxation in our DFT code (289 atoms): 481 s on 32 vCPUs (AMD EPYC).", "HSE06 single point with a search for lower states in our DFT code, 4 runs (289 atoms): 67 to 77 s each on one H100.", "HSE06 relaxation in our DFT code, 3 runs (288 atoms): 22 to 53 s each on one H200.", "HSE06 single point with a search for lower states in our DFT code, 3 runs (288 atoms): 65 to 72 s each on one H200.", "HISS single point with a search for lower states in our DFT code, 4 runs (288 to 289 atoms): 81 to 100 s each on one H200.", "TASK single point with a search for lower states in our DFT code, 4 runs (288 to 289 atoms): 215 to 603 s each on 32 vCPUs (AMD EPYC, Intel Xeon).", "r²SCAN relaxation in our DFT code, 26 runs (289 atoms): 15 to 35 s each on one H100.", "r²SCAN single point with a search for lower states in our DFT code, 4 runs (289 atoms): 19 to 26 s each on one H100.", "HSE06 relaxation in our DFT code, 4 runs (289 atoms): 24 to 45 s each on one H100.", "HISS single point with a search for lower states in our DFT code, 3 runs (289 atoms): 81 to 107 s each on one H100.", "TASK single point with a search for lower states in our DFT code, 3 runs (289 atoms): 20 to 21 s each on one H100."]}